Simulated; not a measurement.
{"property": "XPS core-level shifts at a defect", "host": "wurtzite AlN", "formula": "AlN", "space_group": "P6_3mc", "defect": "Y on a site of Al", "symbol": "Y_Al(0)", "charge": 0, "series": ["Core-level shifts of the host's atoms around a guest on a site of Al in wurtzite AlN"], "method": "Every value is calculated by DFT, and not measured, in the plane-wave PAW program VASP 6.6.1. The cell has 160 sites, on a lattice from r²SCAN in our DFT code, with one mean-value k-point, a cutoff of 410 eV and the PAW files Al_GW, N and Y_sv. The start is the lowest state of this charge in an earlier search of many sites, shapes and spins, in r²SCAN and HSE06. Its relaxation is in the meta-GGA r²SCAN, as a closed shell. That state's bonds, charges and core levels are used to choose at most three atoms, within 5.5 Å of the defect. On that structure, r²SCAN, the screened hybrid HSE06 and the GGA PBEsol give each one's binding energy as the difference of two total energies (ΔSCF), without and with a whole core hole. Its electron leaves the cell, the valence electrons relax, and the atoms and the other core electrons are held. The hole has no spin, and there is no spin–orbit coupling. Such an energy holds a constant of the PAW file, so only its shift is given, from a reference in the same supercell. Our own code aligns each cell with the perfect one by its far atoms' core levels, and takes out the potential of a charged defect's images, as Kumagai and Oba's point charges (Phys. Rev. B 89, 195205) in the crystal's calculated static permittivity. Bader charges are from critic2, with the smooth valence density summed in the whole density's basins, so they can differ from all-electron ones. The warm-ups start from neutral atoms' density, which in a charged cell draws a harmless warning from VASP's mixer (BRMIX).", "definitions": "A positive shift is to a higher binding energy. It's that between two peaks of one sample, with one Fermi level, in the limit of few defects. A defect that moves the Fermi level also moves all the peaks together, which isn't counted. A charged defect's own potential is counted, with no screening by free carriers or by a nearby defect of the other sign. The initial-state part is from the Kohn–Sham core level in the ground state, and the screening part is the rest, which is negative where the electrons screen the hole better than at the reference. The final state is the one that an SCF with a closed shell reached, and there are no satellites, widths or intensities. Few atoms lie beside a dilute defect, so a shift doesn't show that its peak could be seen. A small v is a vacancy.", "lab_check": "This method missed its lab check, whose mark was a mean miss of 25%. On 36 shifts of a host's atom with one or two known bonds changed, r²SCAN's mean miss was 0.63 eV, or 56% of the measured shifts' mean size (59% in HSE06 and 52% in PBEsol). Of the 34 that were measured at 0.3 eV or more, it gave 33 the right sign and 1 almost no shift, but it gave the smaller shift of Si–H in silicon the wrong sign. All are lines of O, C, Si, Ge or As, so no metal's line was checked, and none was measured at a lone defect in a bulk crystal. They are of the same bond at a surface, at an interface or in a film, where its strain, screening and charge differ. Our shift was too large in 13 of the 14 where our defect was charged (mostly O–H), and too small in 15 of the 22 where it was neutral. On 6 shifts between two forms of a guest, mostly in heavily doped or implanted samples, r²SCAN's mean miss was 2.55 eV (89%), with every sign right. Most of that miss is from two shifts in SiO₂ between forms of opposite charge, which it made about 2.5 times too large.", "known_error": "In our tests in r²SCAN, a cell about twice as large moved 35 shifts at 16 charged defects by a mean 0.02 eV (1.5% of their mean size) and at most 0.08, and 12 shifts at 6 neutral ones by a mean 0.04 eV (6%) and at most 0.15, at a deep defect in silicon. A cutoff of 600 eV with harder PAW files for the light elements moved 20 shifts by a mean 0.01 eV (0.7%). Like atoms' core levels in the perfect cells differ by up to 0.04 eV, and mostly by under 0.01, so a shift of under 0.1 eV means little. Searching 61 defects again, with three times the random moves, found a lower state at 7 of their 183 stable charges (4%).", "notes": ["Y's own line isn't given, as this defect is the reference for Y's other forms in this crystal.", "In our tests on a few gas molecules, the frozen core of this PAW file for Al put two Al 2p shifts a mean 0.15 eV (12%) off all-electron ΔSCF's in PySCF."], "lines": [{"line": "N 1s", "atom": "N2", "which": "the N whose bonds the defect changes most, or one of several such, which is on or near a site of its own, 2.2 Å from the nearest part of the defect", "neighbours_in_r²SCAN": "3 Al at 1.85 to 1.86 Å and 1 Y at 2.16 Å", "Bader_charge_in_r²SCAN_e": -2.27, "against": "the line of N in the perfect crystal", "shift_eV": {"r²SCAN": -0.59, "HSE06": -0.58, "PBEsol": -0.54}, "agreement_between_methods": "The three methods agree on the sign. They span 0.05 eV, or 9% of their mean size.", "parts_in_r²SCAN_eV": {"initial_state": -0.49, "screening": -0.1}, "alignment_and_images_included_in_r²SCAN_eV": 0.04, "reference_sites_in_r²SCAN": [{"neighbours": "4 Al at 1.89 to 1.90 Å", "Bader_charge_e": -2.4}]}, {"line": "N 1s", "atom": "N6", "which": "of the N at and around the defect, the one with the largest positive initial-state shift, which is on or near a site of its own, 2.9 Å from the nearest part of the defect", "neighbours_in_r²SCAN": "4 Al at 1.92 to 1.95 Å and 1 Y at 2.92 Å", "Bader_charge_in_r²SCAN_e": -2.4, "against": "the line of N in the perfect crystal", "shift_eV": {"r²SCAN": 0.31, "HSE06": 0.32, "PBEsol": 0.29}, "agreement_between_methods": "The three methods agree on the sign. They span 0.03 eV, or 10% of their mean size.", "parts_in_r²SCAN_eV": {"initial_state": 0.46, "screening": -0.15}, "alignment_and_images_included_in_r²SCAN_eV": 0.04, "reference_sites_in_r²SCAN": [{"neighbours": "4 Al at 1.89 to 1.90 Å", "Bader_charge_e": -2.4}]}, {"line": "Al 2p", "atom": "Al19", "which": "of the Al at and around the defect, the one with the largest initial-state shift, which is on or near a site of its own, 4.9 Å from the nearest part of the defect", "neighbours_in_r²SCAN": "4 N at 1.89 to 1.95 Å", "Bader_charge_in_r²SCAN_e": 2.4, "against": "the line of Al in the perfect crystal", "shift_eV": {"r²SCAN": 0.24, "HSE06": 0.25, "PBEsol": 0.23}, "agreement_between_methods": "The three methods agree on the sign. They span 0.02 eV, or 8% of their mean size.", "parts_in_r²SCAN_eV": {"initial_state": 0.27, "screening": -0.03}, "alignment_and_images_included_in_r²SCAN_eV": 0.04, "reference_sites_in_r²SCAN": [{"neighbours": "4 N at 1.89 to 1.90 Å", "Bader_charge_e": 2.4}]}], "structure_in_r²SCAN": {"shape": "One Y lies on a 4-fold site of Al, with 5 N at 2.16 to 2.92 Å.", "largest_force_eV_per_Å": 0.02, "nearest_and_most_shifted_atoms": {"columns": "atom, x, y and z (Å from the defect's middle), Bader charge (e), and initial-state shift (eV; Al 2p and N 1s) from its own site in the perfect crystal, or for one of the defect's own atoms from its reference", "rows": ["Y1 0.000 0.000 0.000 +1.95 –", "N2 -1.787 1.042 -0.612 -2.27 -0.49", "N3 1.789 1.040 -0.611 -2.27 -0.49", "N4 0.001 -2.072 -0.614 -2.27 -0.49", "N5 0.000 0.004 2.202 -2.29 -0.27", "N6 0.001 0.004 -2.921 -2.40 +0.46", "Al7 0.001 -1.867 -2.465 +2.40 -0.03", "Al8 -1.617 0.940 -2.464 +2.40 -0.04", "Al9 1.618 0.940 -2.463 +2.40 -0.04", "Al10 -3.173 0.025 0.067 +2.40 -0.10", "Al11 3.174 0.022 0.068 +2.40 -0.10", "Al12 -1.573 -2.763 0.066 +2.40 -0.08", "Al13 1.575 -2.765 0.065 +2.40 -0.08", "Al14 1.607 2.751 0.068 +2.40 -0.09", "Al15 -1.606 2.752 0.068 +2.40 -0.09", "Al16 0.001 -1.816 2.625 +2.40 -0.02", "N17 -3.097 -1.785 -0.516 -2.40 +0.16", "N18 3.099 -1.787 -0.516 -2.40 +0.16", "Al19 0.001 0.006 -4.868 +2.40 +0.27"]}, "primitive_cell_Å": ["3.1071 0.0000 0.0000", "-1.5536 2.6908 0.0000", "0.0000 0.0000 4.9789"], "supercell_matrix": [[-4, 0, 0], [1, -2, 2], [2, 5, 0]], "nearest_image_Å": 12.4}, "run_times": ["r²SCAN relaxation in VASP, with core levels and a triplet's single point (160 atoms): 799 s on 16 vCPUs (AMD EPYC).", "r²SCAN relaxation of the perfect cell in VASP, with core levels (160 atoms): 205 s on 16 vCPUs (AMD EPYC).", "r²SCAN single point in VASP, and its Bader charges in critic2, 2 runs (160 atoms): 231 to 245 s each on 16 vCPUs (AMD EPYC).", "r²SCAN single points without a core hole and with each, in VASP, from a semilocal warm-up, 3 runs (160 atoms): 252 to 1,194 s each on 16 vCPUs (AMD EPYC).", "HSE06 single point without a core hole, in VASP, from a semilocal warm-up, 2 runs (160 atoms): 615 to 627 s each on 16 vCPUs (AMD EPYC, Intel Xeon).", "HSE06 single point with a core hole, in VASP, from a semilocal warm-up, 5 runs (160 atoms): 383 to 646 s each on 16 vCPUs (AMD EPYC, Intel Xeon).", "PBEsol single points without a core hole and with each, in VASP, from a semilocal warm-up, 3 runs (160 atoms): 89 to 218 s each on 16 vCPUs (AMD EPYC, Intel Xeon).", "PBEsol single point without a core hole, in VASP, from a semilocal warm-up (160 atoms): 59 s on 16 vCPUs (Intel Xeon)."]}